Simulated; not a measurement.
{"reaction": "[Co(H₂O)₆]²⁺ + C₂H₄NO₂⁻ ⇌ [Co(C₂H₄NO₂)(H₂O)₄]⁺ + 2 H₂O", "what": "Binding of C₂H₄NO₂⁻, to give Co(II) with 1 × acetohydroxamate, at a net charge of +1", "ligand": {"name": "acetohydroxamate", "as_a_neutral_molecule": "C₂H₅NO₂", "SMILES_without_its_movable_protons,_and_with_its_donors_numbered": "CC(=[O:1])[N-:3][O-:2]"}, "about": "An equilibrium in water at 25 °C and infinite dilution, of the sort that decides what wet etches, cleans and polishes dissolve and keep in solution. A complex here has one central atom, and is given in its lowest form found, with whatever number of bound waters that has. Ions and ligands are crossed to fill series, so many of these species would really precipitate, polymerise or react further, or form too slowly to be seen, and none of that is considered.", "series": ["Binding of C₂H₄NO₂⁻, to give M(II) with 1 × acetohydroxamate, at a net charge of +1", "Binding of L, with a charge of −1, to give Co(II) with 1 × L, at a net charge of +1", "Binding of C₂H₄NO₂⁻, to give Co(II) with n × acetohydroxamate, at a net charge of +2 − n"], "method": {"solvent": "There are two models of the water, both inside a continuum. The fuller one gives each solute 12 explicit outer waters, beyond any that are bound to its centre. The other has no outer waters. The continuum has no hydrogen bonds, and hydrates small or highly charged ions too weakly, so without outer waters a reaction that neutralises charge is often too favourable by many powers of ten.", "structures": "The learned potential OrbMol-v2, with a cheap continuum and corrections from DFT, searched the number of bound waters, the donors, the protons' places, the shape and the conformation. The lowest forms were then relaxed in B3LYP-D4 by PySCF, in C-PCM water with SMD's radii, with def2-SVP on H to F, def2-TZVP on heavier atoms (less the main groups' f functions), and diffuse functions on N, chalcogens and halogens. They were ranked by their free energy in ωB97M-V, the main method, less 8 kJ/mol for each bound water, which is our estimate of its gain from outer waters. The lowest was given outer waters, as were any close second and any likely form with one or two more bound waters, which may last only among outer ones. The lowest of those was then taken, by that method and the potential's vibrations, or by DFT's own where those were in doubt. It's used in every method. The model with no outer waters uses the form from which that cluster was begun, which needn't be its own lowest. Except under its clusters, a species is described below as it is with no outer waters.", "outer_waters": "The learned potential searched about 250 arrangements of the outer waters on that form, and B3LYP-D4 relaxed the whole of the likeliest cluster in which the solute keeps its protons and ligands. Its vibrations are from one-sided differences of DFT's forces, less the potential's estimate of their anharmonic error. A solute X has the chemical potential of X(H₂O)₁₂, less that of (H₂O)₁₂ at a twelfth of the liquid's concentration. One minimum so stands for the liquid's many arrangements. Bound waters may come off as it relaxes, which leaves more than 12 outer ones, and those further ones are subtracted at water's own chemical potential. The solute's conformation isn't searched again among the waters, so it may keep an inner hydrogen bond that they would really open. A free ligand, or an ion with only water's ligands, usually has the mean of two or three independent searches. Any CCSD(T) value with outer waters is ωB97M-V's, plus what CCSD(T) changes in the reaction without them, in which each proton is for this counted as H₃O⁺ less H₂O. There is none if a species has another form among the waters.", "free_energies": "All methods share the terms for nuclear motion: a rigid rotor with B3LYP-D4's unscaled harmonic vibrations, from differences of its forces, with Grimme's free-rotor entropy for modes under about 100 cm⁻¹. Small imaginary wavenumbers, which waters' nearly free turns often give, count as real. The terms include the spin's multiplicity and the symmetry number, which for a complex and its clusters is that of its donors on the nearest ideal polyhedron, halved if it's chiral and its ligand isn't. A linear complex has the whole molecule's, if that is larger. Other forms, conformers and orbital degeneracy aren't counted. Solutes are at 1 mol/L, and water is the pure liquid.", "energies": "Final energies are single points by PySCF, in the def2-TZVPD basis with density fitting, in SMD's continuum of water at 25 °C, with SMD18's radii for Br and I and at least 2 Å for each metal. Elements past Kr have def2's scalar-relativistic core potentials, and there is no other relativity, no spin–orbit coupling and no counterpoise correction. The second continuum is C-PCM, with 1.2 times the van der Waals radii (1.32 Å for H, and at least 2.4 Å for metals) and no surface tensions. The values in a vacuum are on the same structures. There most ions with two or more negative charges don't bind their last electrons, which only the basis holds in. Open shells are unrestricted. Several fillings of the centre's open shell were tried where its levels lie close.", "water": "With outer waters, a water molecule's chemical potential is the step from (H₂O)₁₂ to (H₂O)₁₃, by the means of about 16 searches of each. Without them, it's that of one molecule in the continuum, at 55.34 mol/L.", "properties": "Charges, spins and Wiberg's bond orders are of ωB97M-V's orbitals in SMD, in intrinsic atomic orbitals that are built on the free atoms' Hartree–Fock orbitals. The frontier levels are that calculation's too, where the lowest empty one is often a diffuse state, and the dipole is about the centre of mass.", "tests": "Of 464 species that were searched again with twice the starts, 13 came out over 14 kJ/mol lower with outer waters, which is 2.5 powers of ten in a constant, and 13 as much higher. The largest fall was 25 kJ/mol. Of 925 searches of outer waters on ions that had several, 1 ended over 25 kJ/mol above their middle one, or the lower of two. Such a stray is left out, but wouldn't be noticed in a complex with a ligand, which nearly always has only one. In 189 reactions with no outer waters, ωB97M-V/def2-QZVPPD was 2.9 kJ/mol from the main method on average (4.2% of their free energies' mean size). In 189 reactions with no outer waters, ωB97M-V by Psi4 was 0.9 kJ/mol from the main method on average (1.3% of their free energies' mean size).", "runs": "The runs below include those on rival forms, whose warnings needn't apply to the forms that are used."}, "results": [{"model": "with 12 outer waters", "equation": "[Co(H₂O)₆]²⁺ + C₂H₄NO₂⁻ ⇌ [Co(C₂H₄NO₂)(H₂O)₄]⁺ + 2 H₂O", "known_error": "Against 553 binding constants that were measured, or follow from measured constants, ωB97M-V's values with 12 outer waters were 2.5 powers of ten off on average (50% of their mean size), with a mean error of +1.8. The other methods' average misses were: PBE0-D3(BJ) 3.3, r²SCAN-D4 2.9, CCSD(T) 2.5 (on 131). Between like-charged cases that differ only in the ion or the ligand, the 2741 changes were off by 67% of their measured mean size, and 92% of the 1754 of a power of ten or more had the right sign. Within one oxidation state, the 2708 changes were off by 67% of their measured mean size, and 92% of the 1736 of a power of ten or more had the right sign. The check of ωB97M-V, whose marks were 2 powers of ten, 50% and 85%, was missed. For the 172 with a ligand that we class, like this one, as binding by two donors, the mean error was +2.3, with a standard deviation of 1.8. For the 137 with this case's charges, the mean error was +1.3, with a standard deviation of 2.0. For the 52 with this ion, the mean error was +2.8, with a standard deviation of 2.4. For the 3 with this ligand, the mean error was +2.6.", "scatter": "Independent searches of one solute's outer waters scatter by about 6 kJ/mol, which here is a standard deviation of about 1.3 in the value.", "log₁₀ K of binding": {"ωB97M-V": 7.9, "PBE0-D3(BJ)": 8.5, "r²SCAN-D4": 8.2}, "agreement": "The 3 methods agree in sign, and span 0.6, or 8% of ωB97M-V's value. They share the structures and the model of the water, whose errors aren't in that spread."}, {"model": "with no outer waters", "equation": "[Co(H₂O)₆]²⁺ + C₂H₄NO₂⁻ ⇌ [Co(C₂H₄NO₂)(H₂O)₄]⁺ + 2 H₂O", "known_error": "Against 553 binding constants that were measured, or follow from measured constants, ωB97M-V's values with no outer waters were 9.3 powers of ten off on average (185% of their mean size), with a mean error of +9.3. The other methods' average misses were: PBE0-D3(BJ) 10.0, r²SCAN-D4 10.1, LC-ωPBE-D3(BJ) 10.4, CCSD(T) 9.1 (on 188). Between like-charged cases that differ only in the ion or the ligand, the 2741 changes were off by 121% of their measured mean size, and 93% of the 1754 of a power of ten or more had the right sign. Within one oxidation state, the 2708 changes were off by 120% of their measured mean size, and 93% of the 1736 of a power of ten or more had the right sign. The check of ωB97M-V, whose marks were 2 powers of ten, 50% and 85%, was missed. For the 172 with a ligand that we class, like this one, as binding by two donors, the mean error was +9.8, with a standard deviation of 4.6. For the 137 with this case's charges, the mean error was +7.7, with a standard deviation of 4.2. For the 52 with this ion, the mean error was +7.8, with a standard deviation of 5.1. For the 3 with this ligand, the mean error was +12.1.", "log₁₀ K of binding": {"ωB97M-V": 16.3, "PBE0-D3(BJ)": 16.0, "r²SCAN-D4": 17.3, "LC-ωPBE-D3(BJ)": 16.8}, "agreement": "The 4 methods agree in sign, and span 1.3, or 8% of ωB97M-V's value. They share the structures and the model of the water, whose errors aren't in that spread.", "in_another_continuum": {"ωB97M-V in C-PCM": 21.6}}], "free_energy's_parts_kJ_per_mol": {"ωB97M-V energy in a vacuum": -941.7, "ωB97M-V SMD solvation": 864.6, "B3LYP-D4 nuclear motion, with spin and symmetry": -15.7, "total with no outer waters": -92.8, "ωB97M-V change to the model with outer waters": 47.9, "total with 12 outer waters": -44.8}, "species": [{"species": "[Co(H₂O)₆]²⁺", "spin": "quartet", "spins_tried": ["quartet"], "ωB97M-V_⟨S²⟩": 3.754, "coordination_number": 6, "shape": "octahedral", "bonds_to_the_centre": [{"donor": "H₂O", "B3LYP-D4_lengths_Å": [2.112, 2.113, 2.113, 2.126, 2.126, 2.126], "ωB97M-V_bond_orders": [0.16, 0.16, 0.16, 0.16, 0.16, 0.16]}], "ωB97M-V_charges_e": {"Co": 1.44, "H₂O, on average": 0.09}, "ωB97M-V_spin_on_the_centre": 2.8, "most_positive_proton": {"on": "O", "ωB97M-V_charge_e": 0.436, "B3LYP-D4_bond_length_Å": 0.971}, "ωB97M-V_levels_eV": {"highest filled": -10.672, "lowest empty": 0.311}, "ωB97M-V_dipole_D": 8.37, "ωB97M-V_SMD_solvation_energy_kJ_per_mol": -928.8, "B3LYP-D4_zero_point_energy_kJ_per_mol": 384.8, "B3LYP-D4_symmetric_stretch_of_the_bonds_to_the_centre_cm⁻¹": 346, "symmetry_number": 24, "searched": {"relaxations by the learned potential": 396, "constitutions ranked by DFT": 13, "forms that DFT began to relax": 12}, "other_forms": [{"form": "[Co(H₂O)₅]²⁺", "spin": "quartet", "shape": "trigonal bipyramidal", "donors": {"H₂O": 5}, "free_energy_above_it_with_no_outer_waters_kJ_per_mol": {"ωB97M-V": 27.5, "PBE0-D3(BJ)": 23.6, "r²SCAN-D4": 29.8, "LC-ωPBE-D3(BJ)": 21.7}}], "its_clusters_with_outer_waters": [{"hydrogen_bonds_given_to_the_outer_waters": 12, "hydrogen_bonds_taken_from_them": 6, "ωB97M-V_charge_on_them_e": 0.52, "B3LYP-D4_bonds_to_the_centre_Å": {"H₂O": [2.138, 2.142, 2.143, 2.153, 2.156, 2.156]}, "ωB97M-V_chemical_potential_less_that_with_no_outer_waters_kJ_per_mol": -12.3}, {"hydrogen_bonds_given_to_the_outer_waters": 12, "hydrogen_bonds_taken_from_them": 3, "ωB97M-V_charge_on_them_e": 0.63, "B3LYP-D4_bonds_to_the_centre_Å": {"H₂O": [2.072, 2.134, 2.137, 2.148, 2.15, 2.172]}, "ωB97M-V_chemical_potential_less_that_with_no_outer_waters_kJ_per_mol": -23.4}, {"hydrogen_bonds_given_to_the_outer_waters": 12, "hydrogen_bonds_taken_from_them": 4, "ωB97M-V_charge_on_them_e": 0.59, "B3LYP-D4_bonds_to_the_centre_Å": {"H₂O": [2.073, 2.13, 2.151, 2.156, 2.162, 2.167]}, "ωB97M-V_chemical_potential_less_that_with_no_outer_waters_kJ_per_mol": -14.9}]}, {"species": "C₂H₄NO₂⁻", "spin": "singlet", "the_ligands'_movable_protons_are_on": {"amide N": 1}, "most_positive_proton": {"on": "N", "ωB97M-V_charge_e": 0.31, "B3LYP-D4_bond_length_Å": 1.021}, "ωB97M-V_most_negative_donor's_charge_e": -0.87, "ωB97M-V_levels_eV": {"highest filled": -7.599, "lowest empty": 1.267}, "ωB97M-V_dipole_D": 9.91, "ωB97M-V_SMD_solvation_energy_kJ_per_mol": -333.8, "B3LYP-D4_zero_point_energy_kJ_per_mol": 171.4, "symmetry_number": 1, "searched": {"relaxations by the learned potential": 132, "constitutions ranked by DFT": 3, "forms that DFT began to relax": 5}, "its_clusters_with_outer_waters": [{"hydrogen_bonds_given_to_the_outer_waters": 1, "hydrogen_bonds_taken_from_them": 6, "ωB97M-V_charge_on_them_e": -0.44, "ωB97M-V_chemical_potential_less_that_with_no_outer_waters_kJ_per_mol": -36.2}, {"hydrogen_bonds_given_to_the_outer_waters": 0, "hydrogen_bonds_taken_from_them": 6, "ωB97M-V_charge_on_them_e": -0.5, "ωB97M-V_chemical_potential_less_that_with_no_outer_waters_kJ_per_mol": -40.7}, {"hydrogen_bonds_given_to_the_outer_waters": 1, "hydrogen_bonds_taken_from_them": 5, "ωB97M-V_charge_on_them_e": -0.44, "ωB97M-V_chemical_potential_less_that_with_no_outer_waters_kJ_per_mol": -32.3}]}, {"species": "[Co(C₂H₄NO₂)(H₂O)₄]⁺", "spin": "quartet", "spins_tried": ["quartet"], "ωB97M-V_⟨S²⟩": 3.755, "coordination_number": 6, "shape": "octahedral", "opposite_each_other": ["H₂O and H₂O", "H₂O and O on N of C₂H₄NO₂", "H₂O and carbonyl O of C₂H₄NO₂"], "bonds_to_the_centre": [{"donor": "O on N of C₂H₄NO₂", "B3LYP-D4_lengths_Å": [2.01], "ωB97M-V_bond_orders": [0.27]}, {"donor": "carbonyl O of C₂H₄NO₂", "B3LYP-D4_lengths_Å": [2.106], "ωB97M-V_bond_orders": [0.18]}, {"donor": "H₂O", "B3LYP-D4_lengths_Å": [2.137, 2.145, 2.173, 2.174], "ωB97M-V_bond_orders": [0.15, 0.14, 0.14, 0.14]}], "ωB97M-V_charges_e": {"Co": 1.4, "C₂H₄NO₂": -0.72, "H₂O, on average": 0.08}, "ωB97M-V_spin_on_the_centre": 2.77, "the_ligands'_movable_protons_are_on": {"amide N": 1}, "most_positive_proton": {"on": "O", "ωB97M-V_charge_e": 0.433, "B3LYP-D4_bond_length_Å": 0.971}, "ωB97M-V_levels_eV": {"highest filled": -8.631, "lowest empty": 0.485}, "ωB97M-V_dipole_D": 8.72, "ωB97M-V_SMD_solvation_energy_kJ_per_mol": -336.4, "B3LYP-D4_zero_point_energy_kJ_per_mol": 432.8, "symmetry_number": 1, "searched": {"relaxations by the learned potential": 176, "constitutions ranked by DFT": 30, "forms that DFT began to relax": 9}, "other_forms": [{"form": "[Co(C₂H₄NO₂)(H₂O)₃]⁺", "spin": "quartet", "shape": "trigonal bipyramidal", "donors": {"carbonyl O of C₂H₄NO₂": 1, "O on N of C₂H₄NO₂": 1, "H₂O": 3}, "the_ligands'_movable_protons_are_on": {"amide N": 1}, "free_energy_above_it_with_no_outer_waters_kJ_per_mol": {"ωB97M-V": 11.1, "PBE0-D3(BJ)": 5.7, "r²SCAN-D4": 12.1, "LC-ωPBE-D3(BJ)": 3.3}}, {"form": "[Co(C₂H₄NO₂)(H₂O)₅]⁺", "spin": "quartet", "shape": "octahedral", "donors": {"O on N of C₂H₄NO₂": 1, "H₂O": 5}, "the_ligands'_movable_protons_are_on": {"amide N": 1}, "free_energy_above_it_with_no_outer_waters_kJ_per_mol": {"ωB97M-V": 27.1, "PBE0-D3(BJ)": 24.5, "r²SCAN-D4": 24.7, "LC-ωPBE-D3(BJ)": 29.4}}], "B3LYP-D4_harmonic_wavenumbers_cm⁻¹": "34 52 74 86 97 103 110 121 131 134 141 148 153 172 213 230 276 282 292 303 323 353 368 405 417 419 508 513 534 539 544 551 640 679 990 1019 1038 1116 1325 1374 1418 1432 1548 1579 1582 1583 1586 1615 3042 3126 3152 3559 3753 3753 3754 3756 3828 3829 3830 3831", "B3LYP-D4_atoms_Å": "Co 0.000 0.000 0.000; C 3.929 1.660 0.113; C 2.533 1.155 0.307; O 2.058 0.207 -0.397; N 1.777 1.712 1.241; O 0.516 1.262 1.476; H 4.636 0.828 0.259; H 4.174 2.472 0.810; H 4.042 2.020 -0.921; O -0.321 1.569 -1.469; O -2.092 0.057 0.472; O 0.021 -1.741 1.303; O -0.179 -1.487 -1.523; H 0.285 1.533 -2.227; H -2.628 0.685 -0.038; H -0.982 -2.032 -1.508; H 0.144 -1.498 2.234; H -2.565 -0.789 0.419; H -1.211 1.599 -1.855; H 2.117 2.460 1.844; H 0.744 -2.359 1.107; H -0.109 -1.155 -2.432", "its_clusters_with_outer_waters": [{"hydrogen_bonds_given_to_the_outer_waters": 9, "hydrogen_bonds_taken_from_them": 5, "ωB97M-V_charge_on_them_e": 0.19, "B3LYP-D4_bonds_to_the_centre_Å": {"O on N of C₂H₄NO₂": [2.046], "carbonyl O of C₂H₄NO₂": [2.128], "H₂O": [2.123, 2.137, 2.159, 2.176]}, "ωB97M-V_chemical_potential_less_that_with_no_outer_waters_kJ_per_mol": -23.4}], "the_first_cluster's_B3LYP-D4_atoms_Å": "Co 0.000 0.000 0.000; C 3.948 1.622 -0.469; C 2.577 1.189 -0.061; O 2.076 0.084 -0.460; N 1.866 1.973 0.728; O 0.625 1.587 1.130; H 4.674 0.855 -0.157; H 4.223 2.588 -0.025; H 3.989 1.698 -1.566; O -0.314 1.272 -1.716; O -2.090 0.195 0.574; O 0.052 -1.345 1.642; O -0.418 -1.701 -1.224; H -0.150 0.758 -2.537; H -2.545 0.801 -0.063; H -1.313 -2.051 -0.990; H 0.240 -0.867 2.480; H -2.486 -0.698 0.452; H -1.252 1.572 -1.746; H 2.187 2.870 1.116; H 0.611 -2.156 1.611; H -0.405 -1.455 -2.176; O -2.670 4.388 0.005; H -2.211 5.058 -0.524; H -2.024 4.129 0.716; O 1.275 -3.752 1.307; H 1.591 -3.747 0.367; H 1.980 -4.152 1.838; O -2.905 2.025 -1.256; H -3.684 1.990 -1.831; H -2.886 2.934 -0.850; O 2.818 -1.306 -2.630; H 3.672 -1.045 -3.002; H 2.684 -0.741 -1.824; O -1.439 -4.427 1.413; H -0.471 -4.243 1.419; H -1.692 -4.462 2.348; O -2.697 -2.460 0.007; H -3.501 -2.826 -0.391; H -2.303 -3.186 0.558; O 1.640 -3.560 -1.365; H 2.291 -2.962 -1.786; H 0.833 -2.998 -1.334; O -0.976 3.543 1.953; H -0.395 2.840 1.552; H -1.547 3.019 2.552; O 0.364 0.559 3.632; H -0.593 0.752 3.713; H 0.596 1.034 2.796; O 0.342 -0.635 -3.616; H 1.286 -0.880 -3.453; H 0.170 -0.797 -4.555; O -2.317 1.309 3.123; H -2.334 0.865 2.242; H -3.175 1.122 3.530; O 1.741 4.489 2.201; H 2.123 4.440 3.091; H 0.788 4.304 2.328"}], "run_times": ["a search by a learned potential (OrbMol-v2, with a cheap continuum), with single points by B3LYP-D4 in C-PCM water in PySCF, 4 runs (3 to 22 atoms): 18 to 286 s each on 8 vCPUs (AMD EPYC, Intel Xeon).", "relaxation of the likeliest forms by B3LYP-D4 in C-PCM water, in PySCF, 2 runs (22 atoms): 819 to 1,046 s each on 8 vCPUs (AMD EPYC, Intel Xeon).", "a search by a learned potential (OrbMol-v2, with a cheap continuum), with single points and forces by B3LYP-D4 in C-PCM water in PySCF, 2 runs (22 to 25 atoms): 264 to 2,146 s each on 8 vCPUs (AMD EPYC).", "relaxation of the likeliest forms by B3LYP-D4 in C-PCM water, in PySCF, 2 runs (3 to 9 atoms): 17 to 93 s each on 4 vCPUs (AMD EPYC).", "vibrations by B3LYP-D4 in C-PCM water, in PySCF, 2 runs (3 to 9 atoms): 5 to 78 s each on 4 vCPUs (AMD EPYC).", "def2-TZVPD single points in PySCF, in four functionals in SMD water, and in ωB97M-V also in C-PCM and a vacuum, 10 runs (3 to 25 atoms): 11 to 1,479 s each on 4 vCPUs (AMD EPYC, Intel Xeon).", "vibrations by B3LYP-D4 in C-PCM water, in PySCF, 5 runs (16 to 25 atoms): 251 to 1,127 s each on 16 vCPUs (AMD EPYC, Intel Xeon).", "a search of outer waters by a learned potential (OrbMol-v2, with a cheap continuum), 7 runs (45 to 58 atoms): 548 to 1,698 s each on 32 vCPUs (AMD EPYC, Intel Xeon).", "relaxation with outer waters by B3LYP-D4 in C-PCM water, in PySCF, 6 runs (45 to 55 atoms): 531 to 1,806 s each on 16 vCPUs (AMD EPYC, Intel Xeon).", "vibrations with outer waters by B3LYP-D4 in C-PCM water, in PySCF, 16 runs (45 to 58 atoms): 1,461 to 2,737 s each on 32 vCPUs (AMD EPYC, Intel Xeon).", "def2-TZVPD single points in PySCF, in three functionals in SMD water, 6 runs (45 to 55 atoms): 572 to 1,709 s each on 16 vCPUs (AMD EPYC, Intel Xeon).", "relaxation of the likeliest forms by B3LYP-D4 in C-PCM water, in PySCF (25 atoms): 1,739 s on 16 vCPUs (AMD EPYC).", "relaxation with outer waters by B3LYP-D4 in C-PCM water, in PySCF (58 atoms): 1,139 s on 32 vCPUs (AMD EPYC).", "def2-TZVPD single points in PySCF, in three functionals in SMD water (58 atoms): 1,434 s on 32 vCPUs (AMD EPYC)."]}